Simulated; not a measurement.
{"formula": "Cu3Ga", "space_group": "Pm-3m", "property": "orbital make-up of the electronic states", "method": {"name": "r²SCAN, with Löwdin's projections of the states", "program": "our DFT code", "known_error": "In our tests on 61 crystals, our DFT code and VASP agreed within 0.05 eV on a centre and 1 point on a share nine times in ten, but another choice of orbitals often changes a share by 10 to 60% of itself, and typically moves a centre by 0.1 eV, or by 0.3 for an early metal's d and 0.7 for a metal's p."}, "notes": ["Our DFT code projects the states on free atoms' orbitals, made orthogonal by Löwdin's method, and our own script averages over energy, so counts and shares are approximate.", "A shell's centre is the mean energy of the middle 80% of its filled states, over all its element's atoms, and its marks are the means around their 10% and 90% points. Its count includes its share of the bonds, so a formally empty shell has one too.", "Energies are from the Fermi level, and states are counted down to −12 eV, or −17 for Ga 4s and Ga 4p. A shell may have gaps between its marks, so its centre is a mean and needn't be a level. Weight in a distant band can pull a mark far out, and the centre too.", "Densities of states are of both spins, and are converged to about 5%, except beside narrow peaks and in dips. Those at the Fermi level are averaged over about 0.1 eV, so beside a steep edge they take in its tail.", "The rest of the states lies in shells that aren't named, such as most elements' outer s, or in no orbital, as between the atoms. Most metals' empty p shells aren't projected on, so their neighbours' counts and shares take in part of that weight."], "caution": "The crystal's structure or ground state is in some doubt; see the notes after the results.", "values": {"filled_shells": {"Cu 3d": {"electrons_per_atom": 9.7, "centre_eV": -3.43, "lower_mark_eV": -4.8, "upper_mark_eV": -2.3}, "Ga 4s": {"electrons_per_atom": 1.3, "centre_eV": -7.22, "lower_mark_eV": -10.1, "upper_mark_eV": -1.7}, "Ga 4p": {"electrons_per_atom": 2.8, "centre_eV": -4.13, "lower_mark_eV": -7.8, "upper_mark_eV": -0.5}}, "states_at_the_fermi_level_per_eV_per_atom": 0.28, "mean_states_per_eV_per_atom_in_ranges_from_the_fermi_level": {"−1.5 to 0 eV": 0.33, "−0.3 to 0 eV": 0.3, "0 to 0.3 eV": 0.27, "0 to 1.5 eV": 0.25}, "shares_at_the_fermi_level_percent": {"Ga 4p": 43, "Cu 3d": 26, "Ga 4s": 6, "the rest": 25}, "states_at_the_fermi_level_per_eV_per_atom_of_its_element": {"Cu 3d": 0.096, "Ga 4s": 0.066, "Ga 4p": 0.47}}, "structure": {"cell": {"a": 3.648}, "sites": [["Cu", "3c", 0, 0.5, 0.5], ["Ga", "1a", 0, 0, 0]], "relaxed_in": "r²SCAN", "starting_structure": "a calculated one from the Materials Project"}, "ground_state": {"method": "r²SCAN", "program": "our DFT code", "energy_above_hull_meV_per_atom": 10, "magnetic_order": "none"}, "notes_on_the_results": {"notes": ["Within 1.5 eV of the Fermi level the density of states, per eV and atom and averaged over about 0.1 eV, is highest (0.42) at −1.10 eV. Within 1.5 eV of the Fermi level it is lowest (0.22) at the lower end of that range.", "The remaining notes are on the crystal's structure and ground state.", "The crystal lies 10 meV per atom above another structure of this formula, one built by analogy with a form of Cu₃Al, in space group Pmmn."]}, "run_times": {"this_property": ["Our DFT code, r²SCAN single point with density of states (4 atoms, 10×10×10 k-mesh, 18×18×18 k-mesh for the density of states): 22 s on 4 vCPUs (Intel Xeon)."]}}